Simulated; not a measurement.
{"series": "Permittivity and gap: perovskite CaTiO₃ with 2 M for Ti in 8 formula units, with its cations in a quasi-random order, stress-free", "what_changes": "M", "about": "These values are gathered from the members' own records, and the series may have further members that aren't given here. A pair of members is compared in the methods that have both. The methods disagree on it if two put it in opposite orders, each by more than any stated margin, and it's otherwise too close to tell if one is within that margin. Signs are counted likewise. A percentage is null where the mean size is within the margin. Agreement between methods doesn't show that they're right.", "quantities": [{"quantity": "1000 over the mean static permittivity", "methods_and_checks": ["DFT in VASP at 0 K, in small ordered cells, from structures that the learned potential PET-MAD proposed. Each functional has its own relaxations. A ferroelectric cell's permittivity is that of one frozen domain. So a dopant or strain that makes it more polar can lower it here, and yet raise it at room temperature, by bringing the Curie point nearer. No such permittivity has a check against measurements. Of the checks against measurements that bear on such cells, r²SCAN+rVV10 passed 2 and missed 3, as the members' records say. It missed the check of changes with doping and alloying. A doped cell is one arrangement in one shape of cell, either of which can decide the sign of a change. Undoped CaTiO₃'s permittivity in r²SCAN+rVV10 is about 290 to 590 along its axes, against a measured 170 at room temperature (quoted by Železný and others)."], "agreement": {"margin": 0.3, "all methods": {"on_each_pair's_order": {"agree": 1, "disagree": 1, "too_close_to_tell": 1}}}}, {"quantity": "the permittivity between fields of ±1 MV/cm along the most polarisable axis", "methods_and_checks": ["DFT in VASP at 0 K, in small ordered cells, from structures that the learned potential PET-MAD proposed. Each functional has its own relaxations. Of the checks against measurements that bear on such cells, r²SCAN+rVV10 passed none and missed 1, as the members' records say. A doped cell is one arrangement in one shape of cell, either of which can decide the sign of a change."], "agreement": {"margin": 3.3, "all methods": {"on_each_pair's_order": {"agree": 2, "disagree": 0, "too_close_to_tell": 1}}}}, {"quantity": "the gap, in eV", "methods_and_checks": ["DFT in VASP at 0 K, in small ordered cells, from structures that the learned potential PET-MAD proposed. Each functional has its own relaxations, but for the hybrids and any G₀W₀, which are on the r²SCAN+rVV10 structures. Of the checks against measurements that bear on such cells, HSE06 passed 1 and missed none, as the members' records say. A doped cell is one arrangement in one shape of cell, either of which can decide the sign of a change."], "agreement": {"margin": 0.02, "all methods": {"on_each_pair's_order": {"agree": 1, "disagree": 1, "too_close_to_tell": 1}}}}]}